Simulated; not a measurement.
{"formula": "CaMg3(CO3)4", "space_group": "R32", "property": "point defect", "of": {"defect": "F on O's site", "site": ["O", "9e", 0.8649, 0, 0.5]}, "method": {"name": "HSE06 supercell at one k-point, with the atoms held where r²SCAN left them after a search in PBEsol, and corrected for its size", "program": "VASP 6.6.1, with our DFT code for the band gap and the permittivities, and pydefect 0.10.1 for the correction", "known_error": "Twenty donors' levels were 0.13 eV from measured ones on average, but the eight deeper than 0.1 eV were 0.3 off and the worst 1.2."}, "notes": ["Charges from +1 to −1 were calculated, in a supercell of 80 atoms whose images lie 9.5 Å apart. There, at one mean-value k-point, away from Γ, VASP relaxed twelve defect structures with PBEsol, and then, with r²SCAN, the best at each charge that the defect held. A relaxation stops, often at its first step in the second functional, once it is predicted to gain under 4 meV more in the first or 8 meV in the second, and that gain is counted. One that runs out of steps may have up to 50 meV left. The size correction (after Kumagai and Oba) uses a static permittivity of 7.8 to 8.5 by axis. Of three sites it is on the one that is lowest at a charge of +1, by 0.18 and 0.19 eV in PBEsol. Its other charges were started only there, and on another site its levels may differ.", "Only the nearest neighbours are listed, so longer bonds may be left out.", "The remaining notes are on the crystal's structure and ground state.", "The gap in r²SCAN is typically 20 to 30% too narrow, by our tests."], "caution": "Some of these results are doubtful; see the notes after them.", "values": {"host_band_gap_eV": 7.04, "stable_charges": [1, 0, -1], "transition_levels": [{"charges": "+1/0", "above_valence_band_eV": 4.09, "below_conduction_band_eV": 2.95}, {"charges": "0/-1", "above_valence_band_eV": 4.35, "below_conduction_band_eV": 2.68}]}, "structure": {"cell": {"a": 9.507, "c": 7.773}, "sites": [["Ca", "3a", 0, 0, 0], ["Mg", "9d", 0.5438, 0, 0], ["C", "3b", 0, 0, 0.5], ["C", "9e", 0.4553, 0, 0.5], ["O", "9e", 0.5909, 0, 0.5], ["O", "9e", 0.8649, 0, 0.5], ["O", "18f", 0.0106, 0.2088, 0.1826]], "relaxed_in": "r²SCAN", "starting_structure": "a measured one from the Crystallography Open Database"}, "ground_state": {"method": "r²SCAN", "program": "our DFT code", "energy_above_hull_meV_per_atom": 5, "magnetic_order": "none"}, "notes_on_the_results": {"notes": ["VASP then ran HSE06 on three of the defect's structures and on the perfect cell, with the atoms held. Those are the states that were stable in r²SCAN or might become so, and the hybrid hasn't tested any other charge. The valence-band top is the perfect cell's highest level, moved by r²SCAN's step from its k-point to the true top, and the gap of 7.0 eV is HSE06's by our DFT code.", "As the Fermi level rises through the gap, the defect's charge goes from +1 to 0, then −1. (+1/0) lies 4.09 eV above the valence-band top and 2.95 eV below the conduction-band bottom. (0/−1) lies 4.35 eV above the valence-band top and 2.68 eV below the conduction-band bottom.", "Counting from the valence-band top, the study from r²SCAN's energies, in the same gap, has (+1/0) at 3.81 eV; (0/−1) at 4.34 eV.", "At a charge of +1, it has 1 C at 1.44 Å, where O had 1 C at 1.28 Å. At a charge of 0, with one unpaired electron and 57% of the atoms' spin on one C, it has 2 Mg at 1.94 Å and 1 C at 2.06 Å, where O had 1 C at 1.28 Å and 2 Mg at 2.10 Å, and lies 0.3 Å off the site. At a charge of −1, it has 2 Mg at 1.90 Å, where O had 1 C at 1.28 Å and 1 Mg at 2.10 Å (of which 1 C is now 2.32 Å away), and lies 0.4 Å off the site, and one C atom has moved 0.9 Å away from the defect's site.", "HSE06 often makes so wide a gap too narrow, by a few tenths of an eV or, in the widest, by over 2 eV, so levels may lie further from one edge or both than is given, and one just inside the true gap may be missed."]}, "run_times": {"this_property": ["Our DFT code, r²SCAN single point (20 atoms, 54 k-points): 12 s on 4 vCPUs (AMD EPYC).", "Our DFT code, HSE06 single point with band energies (20 atoms, 3×3×3 k-mesh, bands at 4 k-points): 36 s on 16 vCPUs (AMD EPYC).", "Our DFT code, r²SCAN single point with band energies (20 atoms, 100 k-points, bands at 4 k-points): 14 s on 4 vCPUs (AMD EPYC).", "Our DFT code, r²SCAN DFPT Γ-point phonons, permittivity and Born charges with their ground state (20 atoms, 54 k-points, further k-points of its own for the field's response): 31 s on 16 vCPUs (AMD EPYC).", "pydefect, finite-size charge corrections, 13 runs: 2 to 4 s each on 4 vCPUs, summing to 32 s.", "Its runs, timed or not, include those on the perfect crystal, and the semilocal search for the defect's structures."]}}